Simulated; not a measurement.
{"material": "amorphous Al₂Mg₂O₅ on GaN", "family": "amorphous insulators on GaN and silicon carbide", "design": {"channel": "GaN", "host": "Mg", "guest": "Al", "share": 0.5, "nitrogen": 0}, "what": "band alignment of amorphous Al₂Mg₂O₅ on GaN(0001)", "method": "The line-up is the mean of 10 stacks in r²SCAN, and the insulator's edges are the median of 6 vibrating cells in dielectric-dependent PBE0. All were quenched with the learned potential PET-MAD. The channel's edges are HSE06's, with spin–orbit coupling. The code is our DFT code, but for the channel's lattice and spin–orbit shift and the permittivity, which are VASP's. The interfaces are abrupt, with no interlayer. A stack has a gap if r²SCAN gives it over 0.3 eV at its one k-point. The others are averaged in, and the barriers are unsound if they are the majority. The optical permittivity is from r²SCAN in VASP.", "check_against_measurements": {"summary": "Barriers for holes were compared with 18 photoemission values from three groups, mostly of simple oxides on GaN. A change of insulator within one group's values was 0.63 eV off, against 1.03 eV for predicting no change, but among the metal oxides alone it was hardly better than predicting no change. Barriers for electrons failed the same check (1.6 eV off, no better than no change), and oxynitrides, the interface's own dipole and the other properties are unchecked.", "properties": {"barrier for holes": {"bar": "missed, with an error in a change of 0.63 eV, where 0.5 was allowed and predicting no change gives 1.03", "least_change_taken_as_resolved": "0.65 eV"}}, "failed": {"barrier for electrons": "an error in a change of 1.63 eV, against a bar of 0.50 and 1.60 for predicting no change"}}, "known_limit": "Against 12 measured cases on GaN and SiC, ten of this method's conduction edges were within about 0.8 eV, as often high as low. MgO's was about 3 eV too low, and that of an oxide of Al and Ti 1.5 eV too high. So a change in the barrier for electrons between insulators was no better than predicting none.", "caveats": ["By our own rule, a cell is partly crystallised if its cations' strongest Bragg peak is over half a perfect crystal's. Glassy ones have 0.15 to 0.4 of it, and some lie between.", "The hybrid's gaps of these glasses can miss those of real films by about 2 eV either way. Silica's is 9.9 eV against a measured 8.9 (Afanas'ev and Stesmans, 2000), and MgO's barriers on GaN are 2.3 eV for holes and 0.1 for electrons, against a measured 1.2 and 2.8 (Supardan and colleagues, 2019)."], "against_photoemission": "This very pair wasn't compared. In the check's Al₂O₃ on GaN, the insulator's conduction edge over the channel's valence edge is 0.13 eV above the median of 3 series of measurements (whose values span 0.8 eV), and the barrier for holes is within 0.1 eV of the median of 2 series of measurements (whose values span 0.8 eV). In the check's Al₀.₆₄Ti₀.₃₆O₁.₆₈ on GaN, the insulator's conduction edge over the channel's valence edge is 1.55 eV above one group's measured value, and the barrier for holes is 0.66 eV above one group's measured value. In the check's MgO on GaN, the insulator's conduction edge over the channel's valence edge is 2.91 eV below one group's measured value, and the barrier for holes is 1.12 eV above one group's measured value. This design may miss by another amount.", "percent_of_stacks_with_a_gap": 100.0, "channel_gap_ev": 3.154, "values": {"electron_barrier_ev": 1.883, "hole_barrier_ev": 1.555, "insulator_gap_ev": 6.592, "density_g_cm3": 2.834, "optical_permittivity": 2.681}, "standard_errors_of_sampling": {"electron_barrier_ev": 0.134, "hole_barrier_ev": 0.141, "insulator_gap_ev": 0.078, "density_g_cm3": 0.048, "optical_permittivity": 0.031}, "partly_crystallised_but_counted_with_the_rest": {"stacks": "0 of 10", "cells_of_the_glass": "0 of 6"}, "definitions": "The barrier for holes is the channel's valence edge less the insulator's, and that for electrons is the insulator's conduction edge less the channel's. By our own rule, the glass's valence edge passes over one filled level for every 20 anions, which in oxides usually puts it 0.2 to 0.7 eV under the highest, and with nitrogen can put it further. Its conduction edge passes over up to as many empty levels that are spread over fewer than ten atoms.", "run_times": ["r²SCAN and HSE06 on the channel's crystal in our DFT code (4 atoms): 11 s on 16 vCPUs (Intel Xeon).", "melt, quench and vibrations of the glass with PET-MAD, 6 runs (126 atoms): 1,269 to 2,663 s each on 4 vCPUs (AMD EPYC, Intel Xeon).", "r²SCAN relaxation of the glass in our DFT code, 6 runs (126 atoms): 90 to 244 s each on 16 vCPUs (AMD EPYC, Intel Xeon).", "levels of the glass in our DFT code, once with HSE06 and twice with dielectric-dependent PBE0, 6 runs (126 atoms): 185 to 324 s each on 16 vCPUs (AMD EPYC).", "melt and quench of the insulator on the channel with PET-MAD, 10 runs (312 atoms): 692 to 1,332 s each on 16 vCPUs (AMD EPYC, Intel Xeon).", "r²SCAN relaxation of the stack in our DFT code, 10 runs (402 atoms): 285 to 746 s each on 16 vCPUs (AMD EPYC, Intel Xeon)."]}